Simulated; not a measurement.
{"formula": "NiPtSe4", "space_group": "P2/m", "property": "band gap", "method": {"name": "HSE06, without phonons or spin–orbit coupling", "program": "dft", "known_error": "In our tests HSE06 left no gap in two magnets that are measured to have one of about 1 eV or more."}, "notes": ["The calculation keeps the crystal's symmetry, so it could miss a gap that needs orbitals or charges to order, or atoms to pair."], "caution": "The crystal's structure or ground state is in some doubt; see the notes after the results.", "values": {"band_gap_eV": 0.0, "sizes_of_the_largest_moments_within_atomic_spheres_μB": {"Ni": 0.78, "Se": 0.1}}, "structure": {"cell": {"a": 5.066, "b": 3.649, "c": 6.319, "beta": 90.2}, "sites": [["Ni", "1a", 0, 0, 0], ["Pt", "1f", 0, 0.5, 0.5], ["Se", "2m", 0.2576, 0, 0.6758], ["Se", "2n", 0.2402, 0.5, 0.1562]], "relaxed_in": "r²SCAN+rVV10", "starting_structure": "a calculated one from the Alexandria database"}, "ground_state": {"method": "r²SCAN+rVV10", "program": "dft", "energy_above_hull_meV_per_atom": 19, "band_gap_eV": 0.0, "band_gap_with_spin_orbit_eV": 0.0, "magnetic_order": "ferromagnetic", "kind_of_order_is_decided_in_this_method": false}, "notes_on_the_results": {"notes": ["Neither spin has a gap at the Fermi level in HSE06.", "The remaining notes are on the crystal's structure and ground state.", "The magnetic order is undecided, since the lowest states are too close to rank with confidence. DFT often gives a metal weak moments that the real one lacks, so this one's may not be real."]}, "run_times": {"this_property": ["HSE06 single point with band energies (6 atoms, 144 k-points, bands at 7 k-points, spin-polarised): 52 s on 16 vCPUs (AMD EPYC).", "PBEsol+U single point (6 atoms, 24 k-points, spin-polarised): 6 s on 4 vCPUs (AMD EPYC).", "HSE06 single point (6 atoms, 144 k-points, spin-polarised): 37 s on 16 vCPUs (AMD EPYC).", "Together these used 24 vCPU-minutes."]}}